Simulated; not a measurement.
{"formula": "Na2SO4", "space_group": "Fddd", "property": "the electronic and static permittivities, Born charges and optical vibrations at Γ", "method": {"name": "the dielectric response, starting from the crystal as relaxed in revPBE", "program": "our DFT code", "run_in": "revPBE", "as_run": ["Our DFT code calculated the response to a field and the vibrations at Γ by perturbation theory in revPBE, for the relaxed crystal."], "by_quantity": ["birefringence: revPBE, of the electrons alone, at long wavelengths; in size", "refractive index: revPBE, of the electrons alone, at long wavelengths"], "in_general": "Perturbation theory gives the electronic permittivity and, except in most magnets, the Born charges. Where it can't take the ground state's functional, another stands in. Harmonic vibrations give the ions' part. Against measurements, r²SCAN's electronic permittivity was typically 5% off (HSE06's 2%), at worst 31% high or 66% low, and the top frequency 3%. Across 120 crystals, r²SCAN's static permittivity was typically 4% off below 20, and 21% above. Our DFT code gives the electrons' response and force constants. A repeat uses VASP. Our own scripts take slopes where runs give only forces or Berry phases, impose symmetry and sum rules, find the modes, and apply Gonze and Lee's formulas."}, "notes": ["Our DFT code calculated the response to a field and the vibrations at Γ by perturbation theory in revPBE, for the relaxed crystal."], "values": {"electronic_permittivity": 2.17, "static_permittivity": 6.8, "refractive_index": 1.474, "birefringence": 0.015, "lowest_optical_vibration_at_Γ_in_cm⁻¹": 79, "highest_vibration_at_Γ_without_the_longitudinal_shift_in_cm⁻¹": 1078, "highest_vibration_at_Γ_with_the_longitudinal_shift_in_cm⁻¹": 1128}, "structure": {"origin_choice": 2, "cell": {"a": 6.05, "b": 10.195, "c": 12.704}, "sites": [["Na", "16f", 0.125, 0.4382, 0.125], ["S", "8a", 0.125, 0.125, 0.125], ["O", "32h", 0.0189, 0.288, 0.4419]], "relaxed_in": "revPBE", "starting_structure": "a measured one from the Crystallography Open Database"}, "notes_on_the_results": {"notes": ["Electronic permittivity ε∞, with the ions held: 2.15 along a, 2.20 along b and 2.17 along c, with a mean of 2.17. Well below the gap and above the vibrations, the mean gives a refractive index of 1.474, and the birefringence is 0.015.", "Born charges in e, as means over directions: Na +1.14, S +3.06, O −1.33 (principal values −2.10, −1.00 and −0.90).", "Static permittivity, with the ions free and the cell held: 7.48 along a, 8.19 along b and 4.87 along c, with a mean of 6.85. Of the 4.68 that the ions add to the mean, 1.51 comes from the vibration at 134 cm⁻¹ (kinetic energy 61% Na and 31% O), 1.50 from that at 130 cm⁻¹ (55% Na and 39% O) and 0.43 from that at 210 cm⁻¹ (73% Na and 22% O). The polar vibrations' mean frequency, weighted by what each adds and taken over inverse squares, is 147 cm⁻¹.", "Optical vibrations at Γ, without the longitudinal shift, run from 79 to 1078 cm⁻¹, and number 39. The lowest one's kinetic energy is 58% O and 41% Na, and the highest one's 54% O and 46% S. With the field that a long polar wave brings, the highest frequency in any direction is 1128 cm⁻¹."]}, "run_times": {"this_calculation": ["Our DFT code, revPBE DFPT Γ-point phonons, permittivity and Born charges with their ground state (14 atoms, 48 k-points): 30 s on 16 vCPUs (AMD EPYC)."]}}